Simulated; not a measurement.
{"material": "amorphous SiO₂/largely crystalline HfO₂ with an oxide layer of 75% Na and 25% Li", "family": "dipole layers between amorphous silica and largely crystalline hafnia", "design": {"dopant": "Li", "codopant": "Na", "share": 75}, "added_cations_1e14_per_cm2": {"Li": 1.81, "Na": 5.44}, "method": "Learned potentials made this structure. NEP89 quenched the two films, and PET-MAD relaxed them, and then, with every mass set to 25 u, melted the middle of the stack at 5000 K, held it at 3200 K for 4.5 ps, cooled it to 1400 K in 9 ps and then to 100 K, and relaxed it. r²SCAN at 500 eV (PAW, Γ point, dipole correction) then relaxed it for up to 12 steps, towards 0.12 eV/Å. Atoms tagged 0 stayed where the potentials put them, and those tagged 2 moved as one body. The undoped stacks' and crystalline oxides' values were calculated beforehand in the DFT code, with the same PAW files. A threshold shift is the vacuum step of a blank, which is the same stack with a layer of HfO₂, less this stack's.", "check_against_measurements": "This method missed its check: for six elements, differences between mean shifts were 0.32 V off, where 0.25 was allowed and predicting no change gives 0.44. That supports a large change's direction, and not its size. The other quantities are unchecked. No measured shift was compared for Li. No measured shift was compared for Na.", "limits": "There is no silicon channel, gate metal or fixed charge, and the layer was put at the interface by hand. The potentials have no explicit long-range electrostatics. PET-MAD's energies favour large dipoles more than r²SCAN's do, so it probably exaggerates differences between layers. The slab's free faces can set its gap. The melt's height is fixed by an assumed volume for each oxide, which the added thickness mostly repeats.", "note": "This is one small glass. Its step scatters from glass to glass by 0.6 to 1.2 V, depending on the layer, so only the mean of many is a prediction. A state's shares are as the DFT code divides it among the atoms, and another division would give other shares.", "zero_of_the_shifts": "The blank only adds HfO₂ to HfO₂, which should shift nothing, yet its vacuum step lies 0.26 ± 0.05 V from that of the stack with no layer, for an unknown cause. So the zero of these shifts is unsure by about that much, and those from the blank were mostly more negative than the measured ones.", "threshold_shift_of_all_cells_V": {"mean": -1.454, "standard_error": 0.088, "cells": 125, "mean_from_the_stack_with_no_layer": -1.189}, "r2SCAN": {"vacuum_step_hafnia_less_silica_eV": -0.754, "slab_gap_eV": 3.827, "highest_filled_state_shares": {"O": 0.9, "Si": 0.02, "Hf": 0.07, "Na": 0.01, "Li": 0.01}, "lowest_empty_state_shares": {"O": 0.53, "Si": 0.03, "Hf": 0.36, "Na": 0.06, "Li": 0.02}, "threshold_shift_V": -1.104, "largest_force_left_eV_per_angstrom": 0.099, "dopants": {"Li": {"effective_coordination_number": 2.51, "oxygen_bond_angstrom": 1.904, "share_of_its_oxygens_on_Si": 0.5, "share_of_its_oxygens_on_Hf": 0.5}, "Na": {"effective_coordination_number": 4.65, "oxygen_bond_angstrom": 2.361, "share_of_its_oxygens_on_Si": 0.5, "share_of_its_oxygens_on_Hf": 0.71}}, "Si_O_Si_bridges": 44, "oxygens_on_one_Si": 8, "O_O_bonds": 0}, "structure_from_the_learned_potentials": {"cell_angstrom": [10.5, 10.5, 28.0], "elements": "O O Si O Si O O O O O Si Si O O O O O O O Si O O Si O O O O O Si O O O O Si O Si O Si O O Si O O O Si O O O Si O Si Si Si Si Si O O O O O O O O O Si Si Si Si O Si O Si Hf O O O Hf Hf O O O O O O Hf Hf O O O O O O O O O O O O O O O Hf Hf O O Hf Hf O O Hf Hf O O O Hf O O Hf Hf Hf O Hf O O O O O Hf O O Hf Hf O Hf O O O O Hf Hf O O Hf Hf O Na Na Li O Na Na Li Na O O Na", "tags": "000100110111100000111011001101010000010101100100101111111100111110000000112212212121222121111221222222112111122221221122112121122211211112121112111111111111", "positions_angstrom": [[3.497, 2.172, 6.37], [4.709, 10.22, 8.698], [0.591, 2.062, 8.732], [7.327, 2.499, 9.28], [2.102, 1.363, 6.381], [1.678, 7.81, 5.273], [0.836, 2.069, 10.301], [3.941, 4.48, 12.799], [9.574, 1.588, 8.389], [8.701, 0.759, 10.794], [6.971, 3.974, 9.792], [9.262, 5.264, 11.516], [5.765, 4.033, 10.879], [1.025, 2.388, 5.715], [9.637, 4.157, 6.464], [4.038, 8.484, 5.925], [7.383, 0.137, 8.34], [5.687, 0.768, 6.53], [4.949, 8.21, 10.822], [4.225, 4.454, 11.232], [9.768, 6.543, 10.671], [10.448, 8.305, 9.006], [4.581, 1.02, 9.694], [8.348, 4.405, 10.507], [1.365, 6.654, 7.653], [8.922, 6.267, 8.084], [7.96, 8.158, 9.836], [2.367, 7.889, 9.928], [2.509, 8.99, 6.031], [8.948, 7.946, 13.666], [2.26, 10.498, 5.505], [3.149, 0.9, 10.449], [4.19, 7.248, 8.301], [8.236, 1.189, 9.208], [9.948, 6.637, 5.738], [6.011, 10.142, 7.672], [7.526, 5.428, 6.044], [3.896, 7.331, 9.904], [5.747, 3.474, 6.445], [4.67, 1.731, 13.382], [4.978, 2.168, 6.985], [8.295, 5.603, 12.785], [0.144, 4.542, 11.99], [4.911, 2.234, 8.628], [9.001, 5.64, 6.592], [6.308, 7.328, 13.001], [5.216, 6.1, 6.405], [1.629, 1.094, 7.929], [0.554, 3.317, 12.996], [0.963, 3.523, 8.092], [5.036, 8.32, 12.517], [9.165, 7.306, 9.316], [5.771, 0.895, 12.574], [2.3, 2.169, 10.974], [7.766, 6.864, 13.691], [3.919, 5.869, 10.536], [3.603, 8.163, 13.12], [1.857, 2.317, 12.525], [6.573, 4.87, 8.498], [2.074, 9.091, 7.583], [7.302, 1.36, 12.933], [5.661, 0.958, 10.904], [9.703, 2.41, 12.927], [3.181, 3.428, 10.517], [8.859, 1.068, 12.489], [6.244, 4.941, 6.891], [4.938, 7.596, 6.933], [1.471, 7.997, 8.579], [6.199, 8.6, 7.205], [1.042, 6.544, 6.054], [1.518, 5.007, 5.77], [0.704, 3.779, 6.49], [6.302, 3.716, 18.634], [2.564, 4.955, 17.031], [6.29, 6.533, 20.912], [9.79, 4.01, 20.722], [1.18, 6.449, 17.268], [8.04, 5.418, 21.204], [8.036, 9.297, 22.658], [4.494, 5.122, 19.066], [6.29, 4.009, 20.72], [9.015, 8.236, 16.576], [2.79, 6.532, 20.914], [0.985, 2.723, 18.194], [4.539, 5.419, 21.204], [1.038, 0.17, 21.19], [8.043, 6.858, 22.724], [8.095, 10.456, 19.036], [9.789, 1.29, 20.904], [6.355, 10.194, 16.86], [8.126, 2.84, 18.187], [1.333, 3.934, 14.251], [0.755, 7.953, 18.513], [4.537, 9.298, 22.662], [4.54, 6.857, 22.727], [9.793, 5.461, 17.158], [6.287, 9.261, 20.709], [4.538, 4.044, 22.673], [9.79, 6.536, 20.902], [4.538, 1.602, 22.719], [9.79, 9.264, 20.707], [6.29, 8.008, 22.295], [6.38, 9.208, 18.503], [4.507, 9.963, 19.043], [2.79, 9.259, 20.708], [9.621, 9.19, 18.5], [4.498, 5.902, 16.848], [6.394, 4.929, 17.096], [4.274, 6.918, 15.294], [1.039, 5.418, 21.203], [9.79, 8.006, 22.289], [1.04, 4.044, 22.675], [1.039, 1.602, 22.721], [3.088, 7.288, 17.761], [2.79, 8.007, 22.295], [2.789, 1.285, 20.903], [4.388, 4.105, 15.512], [3.311, 3.035, 14.366], [9.79, 2.752, 22.302], [6.289, 2.751, 22.3], [4.544, 2.672, 18.363], [2.86, 3.803, 18.633], [8.038, 4.044, 22.677], [8.13, 7.889, 18.832], [2.788, 4.008, 20.719], [1.042, 7.707, 15.476], [5.97, 7.435, 17.538], [4.538, 0.169, 21.188], [1.035, 6.857, 22.724], [6.289, 1.285, 20.906], [7.826, 6.496, 17.318], [9.743, 4.011, 18.596], [8.039, 1.602, 22.723], [2.691, 9.02, 18.617], [1.031, 10.473, 18.992], [2.514, 1.874, 15.794], [1.062, 5.189, 19.1], [1.038, 9.297, 22.661], [10.031, 8.929, 15.053], [8.039, 0.172, 21.189], [2.645, 10.027, 16.932], [8.029, 5.213, 19.096], [1.311, 0.997, 17.1], [2.789, 2.751, 22.298], [9.583, 10.367, 13.287], [8.047, 1.075, 16.871], [5.913, 8.535, 15.406], [3.018, 8.269, 15.028], [10.177, 0.024, 16.482], [5.752, 5.088, 14.093], [9.488, 8.846, 11.548], [6.533, 9.063, 10.204], [2.585, 6.171, 13.652], [7.426, 6.445, 15.196], [5.725, 9.781, 12.849], [4.515, 0.929, 16.898]]}, "structure_after_r2SCAN": {"cell_angstrom": [10.5, 10.5, 28.0], "elements": "O O Si O Si O O O O O Si Si O O O O O O O Si O O Si O O O O O Si O O O O Si O Si O Si O O Si O O O Si O O O Si O Si Si Si Si Si O O O O O O O O O Si Si Si Si O Si O Si Hf O O O Hf Hf O O O O O O Hf Hf O O O O O O O O O O O O O O O Hf Hf O O Hf Hf O O Hf Hf O O O Hf O O Hf Hf Hf O Hf O O O O O Hf O O Hf Hf O Hf O O O O Hf Hf O O Hf Hf O Na Na Li O Na Na Li Na O O Na", "tags": "000100110111100000111011001101010000010101100100101111111100111110000000112212212121222121111221222222112111122221221122112121122211211112121112111111111111", "positions_angstrom": [[3.497, 2.172, 6.37], [4.709, 10.22, 8.698], [0.591, 2.062, 8.732], [7.303, 2.478, 9.254], [2.102, 1.363, 6.381], [1.678, 7.81, 5.273], [0.83, 2.047, 10.292], [3.878, 4.436, 12.724], [9.574, 1.588, 8.389], [8.691, 0.749, 10.766], [6.96, 3.951, 9.771], [9.261, 5.236, 11.424], [5.753, 3.999, 10.856], [1.025, 2.388, 5.715], [9.637, 4.157, 6.464], [4.038, 8.484, 5.925], [7.383, 0.137, 8.34], [5.687, 0.768, 6.53], [4.936, 8.299, 10.709], [4.209, 4.453, 11.173], [9.787, 6.523, 10.618], [10.448, 8.305, 9.006], [4.6, 1.013, 9.691], [8.374, 4.362, 10.413], [1.365, 6.654, 7.653], [8.922, 6.267, 8.084], [7.968, 8.169, 9.822], [2.351, 7.863, 9.925], [2.509, 8.99, 6.031], [8.764, 7.989, 13.377], [2.26, 10.498, 5.505], [3.174, 0.925, 10.457], [4.19, 7.248, 8.301], [8.236, 1.189, 9.208], [9.948, 6.637, 5.738], [6.011, 10.142, 7.672], [7.526, 5.428, 6.044], [3.892, 7.352, 9.884], [5.747, 3.474, 6.445], [4.65, 1.693, 13.322], [4.978, 2.168, 6.985], [8.246, 5.559, 12.645], [0.133, 4.508, 11.896], [4.911, 2.234, 8.628], [9.001, 5.64, 6.592], [6.18, 7.254, 12.776], [5.216, 6.1, 6.405], [1.629, 1.094, 7.929], [0.514, 3.309, 12.934], [0.963, 3.523, 8.092], [4.955, 8.323, 12.392], [9.161, 7.309, 9.3], [5.765, 0.845, 12.559], [2.302, 2.19, 10.933], [7.648, 6.847, 13.45], [3.98, 5.902, 10.532], [3.489, 8.213, 12.912], [1.828, 2.313, 12.474], [6.573, 4.87, 8.498], [2.074, 9.091, 7.583], [7.305, 1.275, 12.938], [5.691, 0.917, 10.888], [9.662, 2.405, 12.89], [3.134, 3.468, 10.435], [8.854, 1.047, 12.442], [6.244, 4.941, 6.891], [4.938, 7.596, 6.933], [1.471, 7.997, 8.579], [6.199, 8.6, 7.205], [1.042, 6.544, 6.054], [1.518, 5.007, 5.77], [0.704, 3.779, 6.49], [6.122, 3.599, 18.274], [2.388, 4.86, 16.694], [6.094, 6.404, 20.546], [9.594, 3.881, 20.356], [0.985, 6.318, 16.934], [7.844, 5.289, 20.838], [7.84, 9.168, 22.291], [4.303, 5.003, 18.703], [6.094, 3.88, 20.354], [8.885, 8.134, 16.286], [2.593, 6.404, 20.547], [0.778, 2.611, 17.878], [4.343, 5.29, 20.838], [0.842, 0.042, 20.823], [7.847, 6.729, 22.358], [7.906, 10.358, 18.669], [9.593, 1.161, 20.538], [6.183, 10.08, 16.5], [7.934, 2.732, 17.811], [1.269, 3.937, 14.185], [0.574, 7.854, 18.156], [4.341, 9.169, 22.295], [4.344, 6.728, 22.361], [9.607, 5.334, 16.804], [6.091, 9.132, 20.342], [4.342, 3.915, 22.307], [9.594, 6.407, 20.536], [4.341, 1.473, 22.352], [9.594, 9.135, 20.34], [6.094, 7.879, 21.928], [6.197, 9.118, 18.156], [4.308, 9.858, 18.661], [2.593, 9.13, 20.341], [9.431, 9.085, 18.168], [4.348, 5.842, 16.575], [6.262, 4.868, 16.786], [4.137, 6.824, 14.989], [0.842, 5.289, 20.836], [9.594, 7.877, 21.923], [0.844, 3.916, 22.308], [0.843, 1.473, 22.354], [2.901, 7.18, 17.432], [2.593, 7.878, 21.928], [2.592, 1.156, 20.536], [4.344, 4.013, 15.39], [3.241, 2.994, 14.266], [9.593, 2.623, 21.936], [6.093, 2.622, 21.934], [4.373, 2.544, 18.053], [2.682, 3.672, 18.263], [7.842, 3.915, 22.31], [7.95, 7.789, 18.522], [2.592, 3.88, 20.352], [0.895, 7.563, 15.131], [5.801, 7.346, 17.233], [4.342, 0.04, 20.822], [0.838, 6.728, 22.358], [6.093, 1.156, 20.54], [7.683, 6.394, 17.032], [9.558, 3.879, 18.242], [7.843, 1.473, 22.356], [2.495, 8.9, 18.256], [0.86, 10.371, 18.64], [2.425, 1.831, 15.652], [0.866, 5.077, 18.735], [0.842, 9.168, 22.294], [9.918, 8.843, 14.791], [7.843, 0.043, 20.822], [2.406, 9.864, 16.534], [7.863, 5.092, 18.755], [1.119, 0.879, 16.813], [2.593, 2.622, 21.932], [9.65, 10.352, 13.161], [7.854, 0.98, 16.464], [5.797, 8.406, 15.123], [2.889, 8.254, 14.845], [9.99, -0.049, 16.164], [5.726, 4.974, 13.975], [9.671, 8.909, 11.387], [6.601, 9.124, 10.282], [2.481, 6.169, 13.448], [7.302, 6.42, 14.942], [5.696, 9.732, 12.826], [4.33, 0.771, 16.597]]}, "run_times": ["melt and quench of 2 cells with the learned potential PET-MAD, 64 runs (156 atoms): 2,071 to 7,393 s each on 4 vCPUs (AMD EPYC, Intel Xeon).", "r²SCAN relaxation, 126 runs (156 atoms): 105 to 1,042 s each on 16 vCPUs (AMD EPYC, Intel Xeon).", "HSE06 single point, 4 runs (156 atoms): 309 to 415 s each on 16 vCPUs (AMD EPYC)."]}